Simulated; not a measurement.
{"formula": "C8H5FeNO2S", "space_group": "P-1", "property": "Mössbauer parameters", "of": {"nucleus": "57Fe"}, "method": {"name": "r²SCAN+rVV10", "program": "dft", "known_error": "In our tests its isomer shifts missed 37 measured ones by 0.07 mm/s on average, and its splittings were typically a quarter off, but far more in FeSi, FeP and FeSe and where d orbitals are nearly degenerate."}, "notes": ["The parameters are for atoms at rest. Velocities are for the γ ray of 14.41 keV. The splitting has the sign of eQVzz, for the excited level's tabulated quadrupole moment Q of +160 mb (Stone, IAEA, INDC(NDS)-0833, 2021).", "The isomer shift is against α-iron, at room temperature, from the density at the nucleus by a straight line that is fitted to the measured shifts of 37 sites.", "The remaining notes are on the crystal's structure and ground state.", "In a crystal of molecules, the gap in r²SCAN+rVV10 was typically 35 to 45% narrower than by G₀W₀ in our tests."], "structure": {"cell": {"a": 6.651, "b": 6.893, "c": 10.668, "alpha": 93.05, "beta": 94.92, "gamma": 117.6}, "sites": [["N", "2i", 0.1113, 0.3435, 0.137], ["H", "2i", 0.2233, 0.5557, 0.9451], ["H", "2i", 0.2694, 0.6895, 0.7122], ["H", "2i", 0.3071, 0.2098, 0.9496], ["H", "2i", 0.3782, 0.4221, 0.5714], ["H", "2i", 0.3967, 0.1262, 0.7176], ["Fe", "2i", 0.0347, 0.2352, 0.7354], ["C", "2i", 0.1082, 0.2494, 0.2253], ["C", "2i", 0.1328, 0.7153, 0.3805], ["C", "2i", 0.1717, 0.8477, 0.1597], ["C", "2i", 0.2729, 0.4875, 0.8678], ["C", "2i", 0.2961, 0.5567, 0.7448], ["C", "2i", 0.3153, 0.3019, 0.8698], ["C", "2i", 0.3532, 0.4149, 0.6698], ["C", "2i", 0.3668, 0.2612, 0.7482], ["O", "2i", 0.2427, 0.6785, 0.4549], ["O", "2i", 0.3085, 0.9056, 0.0921], ["S", "2i", 0.1058, 0.1204, 0.3531]], "relaxed_in": "r²SCAN+rVV10", "starting_structure": "a measured one from the Crystallography Open Database"}, "values": {"sites": {"Fe": {"isomer_shift_mm_per_s": -0.01, "quadrupole_splitting_mm_per_s": 1.49, "Vzz_1e21_V_per_m2": 8.72, "asymmetry": 0.39, "Vzz_axis": "at 61° to its shortest bond (to C)"}}}, "ground_state": {"method": "r²SCAN+rVV10", "program": "dft", "energy_above_hull_meV_per_atom": 341, "magnetic_order": "none"}, "notes_on_the_results": {"notes": ["By Löwdin's projections, Fe's d orbitals hold 6.84 electrons, and dxy + dx²−y² − (dxz + dyz)/2 − dz² is +0.30, with z along the axis of Vzz. These counts move charge from anions to cations, so they compare only between sites with like neighbours, and to about 0.03 electron. A positive imbalance makes Vzz more positive, but uneven p orbitals, which aren't counted, often outweigh it."]}, "run_times": {"this_property": ["r²SCAN+rVV10 single point with electric field gradients (36 atoms, 108 k-points): 26 s on 16 vCPUs (Intel Xeon).", "r²SCAN+rVV10 single point (36 atoms, 108 k-points): 36 s on 16 vCPUs (Intel Xeon).", "Together these used 17 vCPU-minutes."]}}